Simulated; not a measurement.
{"conductor": "Mo (bcc)", "boundary": "Σ5 (210)[001] symmetric tilt boundary", "disorientation_deg": 36.9, "guest": "O", "series": ["The resistance that guests add to the Σ5 (210)[001] symmetric tilt boundary of Mo (bcc)", "The resistance that O adds to conductors' grain boundaries"], "method": "Landauer transmission at zero bias between two semi-infinite perfect crystals, from plane-wave PAW DFT in our DFT code, in r²SCAN, PBEsol and LAK (the meta-GGA of Lebeda, Aschebrock and Kümmel), all on one structure. The junction's potential comes from a slab of 278 atoms, with about 15 Å or more of each crystal, k-points that span 38 Å or more, a Gaussian smearing of 0.1 eV and no search for lower electronic states. Each crystal's potential comes from a bulk run of its own. The plane waves fade out smoothly around 540 eV in r²SCAN, 510 eV in PBEsol and 570 eV in LAK. The conductance per area, G, is averaged over the electrons' energies at 300 K, with the atoms at rest, and is summed over 352 inequivalent k-points in r²SCAN, which the program refined. With G₁ and G₂ the perfect crystals' ballistic conductances, the specific resistance is 1/G − (1/G₁ + 1/G₂)/2, a formula that takes the arriving electrons' directions to be randomised. 1 fΩ m² is 10⁻¹⁵ Ω m². Those sizes and methods are of the cell with 1.13 guests per nm². The clean boundary has the same cutoffs, in its own repeat.", "structure_found_by": "The clean boundary is flat, ordered and at 0 K. 8,089 trials on interatomic potentials, ranked by the learned potential PET-MAD, proposed its forms. r²SCAN relaxed the best in a periodic bicrystal, whose boundaries are about 13 Å apart, and this is the lowest that ended soundly, or the simplest that ties with it. It was then set between two perfect crystals at r²SCAN's lattice, which were held at the offset of that bicrystal's grains, and r²SCAN relaxed the 19 Å between them again, in a slab with about 7 Å or more of each. At 1.13 guests per nm², a learned potential proposed the guest's sites, r²SCAN relaxed 21 of them, and the lowest sound one was taken. Every cell was relaxed as a bicrystal with guests at one of its two boundaries, whose grains could part and slide, and then between perfect crystals as the clean one was. The guests are an ordered array, and not a random one. The dilute guest had no moment over 0.1 μB, so no cell has spin.", "tests": "On 15 ordered grain boundaries in 11 conductors, 25 Å of each crystal in the slab changed the resistance by at most 0.5%. Relaxing a region about 10 Å thicker around each of those boundaries changed its resistance by at most 2%. As a second code, SIESTA with TBtrans repeated 200 of our smaller ordered boundaries in PBEsol, on the same structures and by the same formula. Of those, 95 had a guest, and 183 were drawn at random. It gave no result on 2 more. Our DFT code's whole resistance differed from SIESTA's by a median 1.3%, and by at most 20%. In seven null tests, in which the guest was the host's own atom in a shaken supercell, the resistance came within 1.5% of the clean boundary's, and our margin for a real change is twice that. Without the refined run, what the guests add in the main method moved by a median 0.2% of the clean boundary's resistance, and by at most 3%, in 51 cells of 19 cases. A null test at copper's coherent twin was then 3.6% off, so without that run the margin is 7% at a boundary that reflects under a tenth.", "lab_check": "We found no usable measurement of what a known amount of an impurity adds to a boundary's resistance. On elemental metals' clean boundaries this method missed its lab check, as in earlier studies, since real polycrystals resisted up to several times as much.", "the_dilute_site": {"about": "In r²SCAN, PBEsol and RPBE, on r²SCAN's structures, scaled to each method's lattice, at a fixed length and at 0 K. A negative energy favours the boundary over the guest's lowest site in the bulk. In 20 tests, twice the area moved such an energy by about 0.04 eV on average (3 to 6% of the mean size), and by 0.2 eV at most. The lab check above isn't of these energies.", "sort": "an added atom", "distance_from_the_boundary's_plane_A": 0.96, "segregation_energy_eV": {"r²SCAN": -2.64, "PBEsol": -2.55, "RPBE": -2.42}}, "by_coverage": [{"guests_per_nm2": 1.13, "guests'_spacing_along_their_rows_and_between_those_A": [7.0, 12.6], "doubts": ["Some of these results are doubtful; see the notes after them."], "results": {"r²SCAN": {"specific_resistance_fOhm_m2": 0.922, "conductance_per_fOhm_m2": 0.5723, "perfect_crystal's_ballistic_conductance_per_fOhm_m2": 1.21, "percent_of_channels_reflected": 52.8, "program's_estimate_of_the_k_sum's_error_in_the_conductance_percent": 0.8}, "PBEsol": {"specific_resistance_fOhm_m2": 0.88, "conductance_per_fOhm_m2": 0.5957, "perfect_crystal's_ballistic_conductance_per_fOhm_m2": 1.25, "percent_of_channels_reflected": 52.4, "program's_estimate_of_the_k_sum's_error_in_the_conductance_percent": 0.8}, "LAK": {"specific_resistance_fOhm_m2": 0.974, "conductance_per_fOhm_m2": 0.5459, "perfect_crystal's_ballistic_conductance_per_fOhm_m2": 1.17, "percent_of_channels_reflected": 53.2, "program's_estimate_of_the_k_sum's_error_in_the_conductance_percent": 0.8}}, "clean_boundary's_specific_resistance_fOhm_m2": {"r²SCAN": 0.946, "PBEsol": 0.908, "LAK": 0.991}, "added_resistance_fOhm_m2": {"r²SCAN": -0.024, "PBEsol": -0.028, "LAK": -0.017}, "added_as_percent_of_the_clean": {"r²SCAN": -2, "PBEsol": -3, "LAK": -2}, "agreement": "The change is within our margin of 3% in some of the methods.", "in_r²SCAN": {"guest's_neighbours_within_1.25_times_its_shortest_bonds_A": {"Mo": [2.03, 2.07, 2.07, 2.14, 2.14]}, "widening_over_the_clean_boundary_A": 0.06, "grains'_slide_from_the_start_A": 0.03, "largest_change_in_a_distance_under_3.5_A_from_the_start_A": 0.03, "guest's_Bader_charge_e": -1.25}, "notes_on_the_results": {"doubts": ["In r²SCAN and PBEsol and LAK this cell or the clean one lacks the second, refined self-consistent run, so their difference is less sure."]}}], "the_boundary": {"about": "In r²SCAN, for the clean boundary in the periodic bicrystal. A bond joins atoms within 3.8 Å. An atom is disturbed if its neighbours lie, as a root mean square, over a tenth of the shortest bond from their places in either grain.", "lattice_constants_A": [3.151, 3.151, 3.151], "energy_J_m2": 2.16, "excess_volume_A3_per_A2": 0.24, "repeat's_area_A2": 88.8, "the_boundary's_plane_is": "no mirror or glide plane", "disturbed_atoms_per_nm2": 34.9, "net_bonds_missing_per_nm2": 2.3, "shortest_distances_A": {"bicrystal": {"Mo–Mo": 2.51}, "bulk": {"Mo–Mo": 2.73}}}, "structure_at_1.13_guests_per_nm2": {"guest's_place_among_the_atoms_between_counted_from_0": 52, "repeat_in_the_plane_A": [[12.6031, 0.0, 0.0], [0.0, 7.0453, 0.0]], "lower_crystal": {"fills_the_heights_below_A": 3.377, "vectors_A": [[3.1508, 0.0, 0.0], [0.0, 7.0453, 0.0], [-1.5754, 2.1136, 0.7045]], "atoms_A": [["Mo", 8.684, 7.047, 6.548]]}, "atoms_between_A": [["Mo", 2.384, 5.638, 3.729], ["Mo", 5.535, 5.639, 3.731], ["Mo", 8.683, 5.639, 3.731], ["Mo", 11.833, 5.638, 3.729], ["Mo", 0.807, 0.71, 4.432], ["Mo", 3.96, 0.711, 4.436], ["Mo", 7.109, 0.709, 4.436], ["Mo", 10.257, 0.711, 4.436], ["Mo", 11.831, 2.819, 5.139], ["Mo", 2.386, 2.819, 5.138], ["Mo", 5.535, 2.819, 5.143], ["Mo", 8.682, 2.819, 5.143], ["Mo", 10.257, 4.939, 5.838], ["Mo", 0.807, 4.944, 5.842], ["Mo", 3.96, 4.939, 5.838], ["Mo", 7.109, 4.938, 5.848], ["Mo", 11.83, 0.006, 6.548], ["Mo", 2.387, 0.006, 6.548], ["Mo", 8.683, 0.004, 6.56], ["Mo", 5.534, 0.004, 6.56], ["Mo", 0.807, 2.113, 7.252], ["Mo", 10.259, 2.116, 7.263], ["Mo", 3.958, 2.116, 7.263], ["Mo", 7.109, 2.109, 7.259], ["Mo", 11.836, 4.217, 7.929], ["Mo", 2.381, 4.217, 7.929], ["Mo", 8.689, 4.219, 7.952], ["Mo", 5.528, 4.219, 7.952], ["Mo", 0.807, 6.367, 8.657], ["Mo", 10.252, 6.355, 8.661], ["Mo", 3.965, 6.355, 8.661], ["Mo", 7.108, 6.344, 8.673], ["Mo", 11.833, 1.4, 9.375], ["Mo", 2.384, 1.399, 9.375], ["Mo", 8.681, 1.365, 9.404], ["Mo", 5.536, 1.365, 9.404], ["Mo", 0.807, 3.532, 10.027], ["Mo", 7.108, 3.493, 10.006], ["Mo", 10.268, 3.523, 10.046], ["Mo", 3.949, 3.523, 10.046], ["Mo", 11.83, 5.667, 10.651], ["Mo", 2.387, 5.667, 10.651], ["Mo", 8.711, 5.59, 10.77], ["Mo", 5.506, 5.59, 10.77], ["Mo", 7.108, 0.811, 11.607], ["Mo", 0.807, 0.714, 11.637], ["Mo", 10.25, 0.674, 11.627], ["Mo", 3.967, 0.674, 11.627], ["Mo", 8.719, 2.859, 12.069], ["Mo", 11.858, 2.87, 12.078], ["Mo", 5.498, 2.858, 12.069], ["Mo", 2.359, 2.871, 12.078], ["O", 7.108, 5.905, 12.156], ["Mo", 0.806, 5.299, 12.814], ["Mo", 10.925, 5.394, 13.104], ["Mo", 3.291, 5.395, 13.104], ["Mo", 8.487, 5.152, 13.511], ["Mo", 5.73, 5.152, 13.512], ["Mo", 0.807, 2.949, 14.145], ["Mo", 10.251, 2.884, 14.175], ["Mo", 3.965, 2.884, 14.176], ["Mo", 7.108, 2.814, 14.173], ["Mo", 11.88, 0.657, 14.551], ["Mo", 2.337, 0.657, 14.551], ["Mo", 8.739, 0.734, 14.67], ["Mo", 5.478, 0.735, 14.67], ["Mo", 0.807, 5.657, 15.421], ["Mo", 10.243, 5.679, 15.586], ["Mo", 3.973, 5.679, 15.586], ["Mo", 7.108, 5.714, 15.642], ["Mo", 11.828, 3.546, 16.183], ["Mo", 2.388, 3.546, 16.184], ["Mo", 8.668, 3.543, 16.227], ["Mo", 5.548, 3.543, 16.228], ["Mo", 0.807, 1.413, 16.824], ["Mo", 10.263, 1.421, 16.867], ["Mo", 3.953, 1.421, 16.867], ["Mo", 7.108, 1.436, 16.89], ["Mo", 11.846, 6.385, 17.576], ["Mo", 2.37, 6.385, 17.576], ["Mo", 8.692, 6.386, 17.612], ["Mo", 5.524, 6.386, 17.612], ["Mo", 0.807, 4.248, 18.281], ["Mo", 10.264, 4.244, 18.315], ["Mo", 3.952, 4.244, 18.315], ["Mo", 7.108, 4.242, 18.34], ["Mo", 11.839, 2.146, 18.978], ["Mo", 2.377, 2.146, 18.978], ["Mo", 8.688, 2.141, 19.004], ["Mo", 5.529, 2.141, 19.004], ["Mo", 0.806, 0.032, 19.676], ["Mo", 10.268, 0.033, 19.701], ["Mo", 3.948, 0.033, 19.701], ["Mo", 7.108, 0.034, 19.717], ["Mo", 11.839, 4.965, 20.406], ["Mo", 8.688, 4.965, 20.419], ["Mo", 5.528, 4.965, 20.419], ["Mo", 2.377, 4.965, 20.406], ["Mo", 0.806, 2.846, 21.101], ["Mo", 10.264, 2.845, 21.113], ["Mo", 7.108, 2.845, 21.123], ["Mo", 3.952, 2.845, 21.113], ["Mo", 2.378, 0.737, 21.814], ["Mo", 11.838, 0.737, 21.814], ["Mo", 8.686, 0.736, 21.822], ["Mo", 5.53, 0.736, 21.822], ["Mo", 3.955, 5.665, 22.524], ["Mo", 0.806, 5.668, 22.516], ["Mo", 10.261, 5.665, 22.524], ["Mo", 7.108, 5.664, 22.53]], "upper_crystal": {"fills_the_heights_above_A": 22.875, "vectors_A": [[-3.1508, 0.0, 0.0], [0.0, -7.0453, 0.0], [1.5754, -2.1136, 0.7045]], "atoms_A": [["Mo", 10.259, 7.073, 19.705]]}}, "run_times": ["r²SCAN relaxation between two leads, in our DFT code (189 atoms): 23 s on one H200.", "r²SCAN relaxation of a bicrystal and its third vector, in our DFT code, 2 runs (146 to 147 atoms): 264 to 402 s each on 32 vCPUs (AMD EPYC 9755).", "r²SCAN relaxation between two leads, in our DFT code (190 atoms): 660 s on 32 vCPUs (AMD EPYC).", "r²SCAN transmission in our DFT code, 2 runs (277 to 278 atoms): 530 to 550 s each on one H100.", "PBEsol transmission in our DFT code, 2 runs (277 to 278 atoms): 503 to 536 s each on one H100.", "LAK transmission in our DFT code, 2 runs (277 to 278 atoms): 620 to 640 s each on one H100.", "transmission in our DFT code, with no result as it passed its time limit: 36,004 s on 32 vCPUs (Intel Xeon)."]}